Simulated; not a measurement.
{"formula": "Pb5Sb2S8", "space_group": "P-3m1", "property": "one free layer's structure and bands, and the energy to peel it off the crystal", "method": {"name": "r²SCAN+rVV10, with HSE06 for the gap that is marked so", "program": "dft", "known_error": "In our tests its exfoliation energies lay within the wide scatter of measurements for three crystals and 35% under the one measurement for a fourth, the gaps of 11 monolayers were on average a fifth narrower than tunnelling spectra give on a substrate (which itself narrows them), and the ionisation energies of three dichalcogenides were within 0.15 eV of the usual values on a substrate, so that with the narrow gaps their affinities came out 0.4 to 0.6 eV too large, while wide-gap BN's ionisation energy was 1.5 eV too small. Those tests were all without HSE06."}, "notes": ["The layer's other figures leave out spin–orbit coupling.", "The shortest contact between the crystal's layers is S–S.", "The layer was relaxed with about 14 Å of vacuum between its images, keeping its symmetry, and wasn't tested for distortions or unstable vibrations. Its cell is converged to about 0.3% by its stress, with any steps made between relaxations in fixed cells.", "The space group and the ground state are the bulk crystal's, as are the sizes of the errors in the later notes, though their warnings about the method hold for the layer too.", "The remaining notes are on the crystal's structure and ground state.", "The ground state's two gaps alone don't show whether spin–orbit coupling has inverted the bands.", "Without spin–orbit coupling, the gap in r²SCAN+rVV10 of a compound of Pb, Bi or Po can be far wider than the real one, as it is in PbTe and Bi₂Te₃.", "With spin–orbit coupling a gap in r²SCAN+rVV10 is usually too narrow, unless the bands are inverted, so it needn't be nearer the real one than the gap without."], "caution": "Some of these results are doubtful; see the notes after them.", "values": {"exfoliation_energy_meV_per_Å2": 18.3, "exfoliation_energy_meV_per_atom": 18, "layer_band_gap_eV": 0.63, "layer_gap_is_direct": true, "layer_valence_top_at": "Γ", "layer_conduction_bottom_at": "Γ", "layer_band_gap_hse06_eV": 0.79, "layer_band_gap_with_spin_orbit_eV": 0.43, "layer_ionisation_energy_eV": 5.78, "layer_electron_affinity_eV": 5.15, "layer_magnetic_order": "none", "layer_thickness_between_outermost_nuclei_Å": 23.79, "layer_strain_when_freed_percent": 0.0, "layer_spacing_in_the_crystal_Å": 26.49, "shortest_contact_between_layers_Å": 3.59}, "structure": {"free_layer": {"layer_group_in_its_standard_setting": "p-3m1", "cell": {"a": 4.083, "b": 4.083, "gamma": 120.0}, "columns": ["element", "x", "y", "height_Å"], "atoms": [["Pb", 0.6667, 0.3333, -7.09], ["Pb", 0.3333, 0.6667, -3.54], ["Pb", 0.0, 0.0, 0.0], ["Pb", 0.6667, 0.3333, 3.54], ["Pb", 0.3333, 0.6667, 7.09], ["Sb", 0.0, 0.0, -10.596], ["Sb", 0.0, 0.0, 10.596], ["S", 0.6667, 0.3333, -11.893], ["S", 0.3333, 0.6667, -8.841], ["S", 0.0, 0.0, -5.302], ["S", 0.6667, 0.3333, -1.767], ["S", 0.3333, 0.6667, 1.767], ["S", 0.0, 0.0, 5.302], ["S", 0.6667, 0.3333, 8.841], ["S", 0.3333, 0.6667, 11.893]], "relaxed_in": "r²SCAN+rVV10"}, "bulk_crystal": {"cell": {"a": 4.083, "c": 26.492}, "sites": [["Pb", "1a", 0, 0, 0], ["Pb", "2d", "1/3", "2/3", 0.1336], ["Pb", "2d", "1/3", "2/3", 0.7324], ["Sb", "2c", 0, 0, 0.3999], ["S", "2c", 0, 0, 0.2003], ["S", "2d", "1/3", "2/3", 0.3338], ["S", "2d", "1/3", "2/3", 0.551], ["S", "2d", "1/3", "2/3", 0.9333]], "relaxed_in": "r²SCAN+rVV10", "starting_structure": "a calculated one, made by putting other elements into a structure from the Materials Project or the Crystallography Open Database and relaxing it with the learned potential PET-OMat"}}, "ground_state": {"method": "r²SCAN+rVV10", "program": "dft", "energy_above_hull_meV_per_atom": 51, "magnetic_order": "none"}, "notes_on_the_results": {"notes": ["Where the edges lie is less sure than the gap, since other valleys may come close.", "In HSE06, by the DFT code, at the same positions and without spin–orbit coupling, the layer's gap is 0.79 eV, direct or nearly so. The crystal's gap in HSE06 is 0.78 eV.", "In the DFT code's r²SCAN+rVV10, the layer's gap is 0.43 eV with spin–orbit coupling and 0.63 eV without. The gaps alone don't show whether it has inverted the bands."]}, "run_times": {"this_property": ["r²SCAN+rVV10 single point, 7 runs (15 atoms): from 14 s (64 k-points, cell with vacuum) to 50 s (128 k-points) on 4 vCPUs (Intel Xeon), summing to 3.3 min.", "r²SCAN+rVV10 single point (15 atoms, 128 k-points): 21 s on 16 vCPUs (Intel Xeon).", "r²SCAN+rVV10 relaxation in a fixed cell, 2 runs (15 atoms, 64 k-points, cell with vacuum, 5 steps): 7 to 15 s each on 16 vCPUs (Intel Xeon).", "r²SCAN+rVV10 single point with band energies, 6 runs (15 atoms, 64 k-points, cell with vacuum): from 5 s (bands at 8 k-points) to 17 s (bands at 52 k-points) on 16 vCPUs, summing to 62 s.", "HSE06 single point with band energies (15 atoms, 49 k-points, bands at 4 k-points, cell with vacuum): 94 s on 16 vCPUs (Intel Xeon).", "HSE06 single point with band energies (15 atoms, 49 k-points, bands at 4 k-points): 38 s on 16 vCPUs (AMD EPYC).", "r²SCAN+rVV10+SOC single point with band energies, 2 runs (15 atoms, 36 k-points, cell with vacuum): 14 s (bands at 8 k-points) and 53 s (with a search for the band edges over many further k-points) on 16 vCPUs (Intel Xeon).", "Together these used 94 vCPU-minutes."]}}